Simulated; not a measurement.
{"formula": "K2RuO3", "space_group": "P6_3/m", "property": "Mössbauer parameters", "of": {"nucleus": "99Ru"}, "method": {"name": "r²SCAN", "program": "dft", "known_error": "In our tests its isomer shifts missed 11 measured ones by 0.06 mm/s on average, of a range of 1.9."}, "notes": ["The parameters are for atoms at rest. Velocities are for the γ ray of 89.4 keV. The coupling is eQVzz, for the excited level's tabulated quadrupole moment Q of +231 mb (Stone, IAEA, INDC(NDS)-0833, 2021).", "The hyperfine field rests on the calculated magnetic order, leaves out its orbital and dipolar parts, which can be as large, and isn't given as a value. In our tests on two oxides, with parallel spins, it was 0.9 and 2.9 times the measured one.", "The isomer shift is against Ru metal, from the density at the nucleus by a straight line that is fitted to the measured shifts of 11 sites. Four of those are complex ions, which we calculated in salts of our own choice. We haven't compared this nucleus's calculated couplings with measured ones.", "The gradients are those of the magnetic state, whose order, uneven filling of the orbitals or slight distortion can give a site a gradient or an asymmetry that the structure's symmetry forbids.", "The gradient at Ru depends on how its open d shell is filled, which spin–orbit coupling, left out here, can change. In our tests on four salts of Fe with nearly degenerate d orbitals, the splittings were mostly 1.6 to 3 times too large.", "The remaining notes are on the crystal's structure and ground state.", "r²SCAN can choose the wrong magnetic order, or give one to a crystal that really has none."], "caution": "The crystal's structure or ground state is in some doubt; see the notes after the results.", "structure": {"cell": {"a": 6.381, "c": 7.197}, "sites": [["K", "2b", 0, 0, 0], ["K", "2c", "1/3", "2/3", 0.25], ["Ru", "2d", "2/3", "1/3", 0.25], ["O", "6h", 0.3595, 0.1016, 0.25]], "relaxed_in": "r²SCAN", "starting_structure": "a calculated one from the Open Quantum Materials Database"}, "values": {"sites": {"Ru": {"isomer_shift_mm_per_s": 0.56, "quadrupole_coupling_mm_per_s": -0.7, "Vzz_1e21_V_per_m2": -9.07, "asymmetry": 0, "Vzz_axis": "along c", "contact_hyperfine_field_T": null}}}, "ground_state": {"method": "r²SCAN", "program": "dft", "energy_above_hull_meV_per_atom": 21, "magnetic_order": "antiferromagnetic"}, "notes_on_the_results": {"notes": ["At Ru the calculation gives a contact hyperfine field of size 26.5 T.", "By Löwdin's projections, Ru's d orbitals hold 6.34 electrons, and dxy + dx²−y² − (dxz + dyz)/2 − dz² is −1.13, with z along the axis of Vzz. These counts move charge from anions to cations, so they compare only between sites with like neighbours, and to about 0.03 electron. A positive imbalance makes Vzz more positive, but uneven p orbitals, which aren't counted, often outweigh it.", "The remaining notes are on the crystal's structure and ground state.", "The crystal's relaxation began in space group P-3 with 12 atoms in the primitive cell, and ended within 0.03 Å of the higher symmetry of space group P6_3/m.", "Without a U, the gap in r²SCAN of a compound with moments on an open d shell can be several times too narrow.", "The ground state leaves out spin–orbit coupling, which is strong on Ru, and can change or remove the moments, and with them the order and any gap."]}, "run_times": {"this_property": ["r²SCAN single point with electric field gradients (12 atoms, 144 k-points, spin-polarised): 27 s on 16 vCPUs (Intel Xeon).", "r²SCAN single point (12 atoms, 144 k-points, spin-polarised): 34 s on 16 vCPUs (Intel Xeon).", "Together these used 16 vCPU-minutes."]}}